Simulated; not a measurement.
{"formula": "TaNb2B6", "space_group": "P6/mmm", "property": "relaxed structure and formation energy", "method": {"name": "r²SCAN", "program": "dft", "known_error": "On alloys and other crystals with few anions or none in our tests, it missed measured formation enthalpies by 0.05 eV per atom and volumes by 1.5% on average. Its competing phases and elements may have used any of our builds. Put on one zero, their energies agreed within 0.13 meV per atom in nine of ten, but about one magnetic run in fifty ended in another state."}, "notes": ["A learned potential took the relaxation's first steps, and DFT finished it. No distortion of lower symmetry was looked for, except any that an order of spins or orbitals brings, so the crystal may be unstable against one.", "The values with spin–orbit coupling rest on a further run, with no atom moved. All the others leave it out.", "The hull is built from a list of measured and predicted phases of these elements, in the same method. Most of those were relaxed by a learned potential and then loosely by DFT, which in a few left the potential's cell as it was.", "In our tests the cohesive energies of 22 transition metals missed by 0.4 eV per atom on average, and a compound carries its elements' errors in proportion.", "The states at the Fermi level are averaged over about 0.1 eV.", "A label such as B1 counts that element's sites, in the structure's order.", "The formation energy is relative to bcc Ta, bcc Nb and α-rhombohedral B."], "values": {"formation_energy_eV_per_atom": -0.731, "energy_above_hull_meV_per_atom": 24, "cohesive_energy_eV_per_atom": 7.17, "band_gap_eV": 0.0, "states_at_fermi_level_per_eV_per_atom": 0.32, "unenhanced_sommerfeld_coefficient_mJ_per_K2_per_mol_of_atoms": 0.75, "density_g_per_cm3": 8.66, "volume_Å3_per_atom": 9.19, "magnetic_order": "none", "formation_energy_with_spin_orbit_eV_per_atom": -0.729, "band_gap_with_spin_orbit_eV": 0.0, "states_at_fermi_level_with_spin_orbit_per_eV_per_atom": 0.32, "dimensions_of_bonding": 3, "is_polar": false, "nearest_neighbours_Å": {"B–B": 1.79, "Ta–B": 2.43, "Nb–B": 2.44}, "neighbours": {"Ta": "12 B at 2.43 Å, 6 Ta at 3.10 Å and 2 Nb at 3.31 Å", "Nb": "12 B (6 at 2.44 and 6 at 2.45 Å), 7 Nb (6 at 3.10 and 1 at 3.35 Å) and 1 Ta at 3.31 Å", "B1": "3 B at 1.79 Å and 6 Nb at 2.45 Å", "B2": "3 B at 1.79 Å, 3 Ta at 2.43 Å and 3 Nb at 2.44 Å"}, "lowest_mixture_of_other_formulas": [{"formula": "Nb5B12", "space_group": "R-3m", "share_of_atoms": 0.504, "formation_energy_eV_per_atom": -0.719, "structure_is_from": "our own calculations"}, {"formula": "TaNbB3", "space_group": "Cmcm", "share_of_atoms": 0.37, "formation_energy_eV_per_atom": -0.821, "structure_is_from": "OQMD"}, {"formula": "Ta5B12", "space_group": "R-3m", "share_of_atoms": 0.126, "formation_energy_eV_per_atom": -0.711, "structure_is_from": "our own calculations"}], "energy_above_that_mixture_meV_per_atom": 24}, "structure": {"cell": {"a": 3.097, "c": 9.962}, "sites": [["Ta", "1a", 0, 0, 0], ["Nb", "2e", 0, 0, 0.332], ["B", "2d", "1/3", "2/3", 0.5], ["B", "4h", "1/3", "2/3", 0.1649]], "relaxed_in": "r²SCAN", "before_relaxation": {"source": "a calculated one, made by putting other elements into a structure from the Materials Project or the Crystallography Open Database and relaxing it with the learned potential PET-OMat", "space_group": "P6/mmm", "cell": {"a": 3.114, "c": 9.968}, "sites": [["Ta", "1a", 0, 0, 0], ["Nb", "2e", 0, 0, 0.3331], ["B", "2d", "1/3", "2/3", 0.5], ["B", "4h", "1/3", "2/3", 0.1647]]}}, "notes_on_the_results": {"notes": ["No lower state came from starting with parallel or opposed spins."]}, "run_times": {"relaxation_and_ground_state": ["The learned potential PET-MAD, first guess at the structure, which DFT may not use (9 atoms): 12 s on 4 vCPUs (AMD EPYC).", "r²SCAN single point, 12 runs: from 3 s (9 atoms, 484 k-points, light settings) to 47 s (18 atoms, 288 k-points, spin-polarised, light settings) on 4 vCPUs, summing to 2.4 min.", "r²SCAN relaxation, 2 runs (9 atoms): 13 s (576 k-points, 8 steps) and 19 s (1,280 k-points, 4 steps) on 4 vCPUs (Intel Xeon).", "r²SCAN single point with band energies (9 atoms, 676 k-points, bands at 212 k-points): 6 s on 16 vCPUs (AMD EPYC).", "r²SCAN single point with density of states (9 atoms, 300 k-points, 2,400-point k-mesh for the density of states): 15 s on 4 vCPUs (Intel Xeon Platinum 8259CL).", "r²SCAN+SOC single point with density of states (9 atoms, 300 k-points, 2,400-point k-mesh for the density of states): 30 s on 4 vCPUs (Intel Xeon Platinum 8259CL).", "Together these used 17 vCPU-minutes."]}}